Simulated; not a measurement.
{"property": "binding of a point defect to a dislocation", "host": "SiC", "host_structure": "zinc-blende", "dislocation": "Lomer edge dislocation", "burgers_vector": "1/2⟨110⟩, 3.08 Å long", "line": "⟨110⟩", "glide_plane": "{001}", "core": "C core", "form": "5/7 ring (rings as seen along the line)", "defect": "Sc in place of Si", "series": ["Substitutes for Si, and its vacancy, at the Lomer edge dislocation (C core) in 3C-SiC, by defect", "Sc in place of Si at the dislocations of 3C-SiC, by dislocation"], "definition": "The defect's energy in the perfect crystal less that at its best place found at the core, each over the same cell without it, so that a positive value means attraction. The defect is defined by the atoms added and removed, and may take any shape. The main value has the Fermi level at the middle of each method's own gap, and on each side the charge that HSE06 makes stable there, among those found. The cores' own bands keep their filling.", "cell": "A periodic cell of 560 atoms, 12.3 Å long along the line, has two straight dislocations of opposite sign. Each lies 15 Å from the nearest other, and the cell was strained to cancel its mean stress, except along the line. The two cores are chemically unlike. One dislocation takes the defect.", "method": "Plane-wave PAW DFT in our DFT code, at 0 K, with no vibrations or spin–orbit coupling. Every run has a cutoff of 330 eV (the middle of its fade, and below the program's default for many elements) and Gaussian smearing of 0.01 eV. r²SCAN relaxed the structures, at its own lattice. The values in HSE06 and a dielectric-dependent r²SCAN hybrid (15.3% exact exchange, which is 1/ε∞ in r²SCAN) are single points on those. Each supercell's energy follows our DFT code's search for lower electronic states, magnetic ones included. The reference is a perfect supercell of 576 atoms with the same length along the line. Forces are under 0.02 eV/Å, at the k-point (¼, ¼, ¼). Charged cells have Kumagai and Oba's correction, with r²SCAN's static permittivity (a mean of 9.8), and the two cells are aligned by the potential at the atoms farthest from the cores. A charge counts only where our own test finds its carriers bound to the defect, and not spread through the cell or along a core. A carrier that only a hybrid's own relaxation would trap is missed.", "search": "At the core the learned potential PET-MAD made 55 relaxations, from unlike sites and from random leaps. At each charge of the main search another learned potential relaxed 32 starts. DFT relaxed 9 structures: the lowest of those and some sites picked for their strain or bonding, and at other charges its own lowest and some with a bond opened. The perfect crystal was searched likewise, with 3 in DFT.", "known_errors": "This kind of calculation missed its small check against measurements. In Si, r²SCAN binds neutral O 44% and neutral B 90% more strongly than measured, and neutral Au 53% more weakly, though measurements average over sites. A weaker check of sites, mostly against images of nitride alloys, passed with 9 of 10: in eight cases in GaN, AlN and diamond (four from one experiment) r²SCAN puts the solute on the observed side of the core, as its size alone would, and in GaN it picks the dislocation that gathers more Al, but not the one that gathers more Mg. Binding energies in other hosts, and the charge levels, are unchecked. In 15 repeats, a cell with 1.8 times the atoms changed r²SCAN's binding by 0.025 eV (3%) on average, and by up to 0.08 eV (20%) for a charged dopant in GaAs. In 5, a longer line changed it by 0.016 eV (1%) on average. In 29 random cases, two searches from different seeds, one twice as wide and neither with exchanges of atoms, gave main values within 0.05 eV in 25. For a vacancy and an interstitial in SiC they differed by 0.6 and 0.7 eV (19 and 66%). In 6 cases the energy at some charge differed by over 0.1 eV, so the other charges and the levels are less sure. On 67 bindings in 14 semiconductors, r²SCAN in VASP differed by 0.024 eV (2%) on average, and at most by 0.18 eV (43%), for Cu in InP. That leaves out five in which VASP ended in another spin state, and those in which it gave no value. In 58 tests of r²SCAN, PBEsol and RPBE on small cells, these settings gave forces within 0.5% of those at 600 eV with the default cores.", "doubts": ["Some of these results are doubtful; see the notes after them."], "charge": {"at_the_core": -1, "in_the_perfect_crystal": -1}, "binding_energy_eV": {"r²SCAN": 2.72, "HSE06": 2.74, "dielectric-dependent r²SCAN hybrid": 2.81}, "agreement": "All find attraction. They span 0.09 eV, or 3% of their mean size.", "by_charge": {"+1": {"r²SCAN at the core": "4 C at 2.08–2.17 Å, 0.0 μB, but not stable while the clean core is neutral, so the core itself may hold these carriers", "r²SCAN in the perfect crystal": "leaves holes in a band"}, "0": {"r²SCAN at the core": "4 C at 2.08–2.16 Å, 1.0 μB, but not stable while the clean core is neutral, so the core itself may hold these carriers", "r²SCAN in the perfect crystal": "4 C at 2.10–2.16 Å, 1.0 μB"}, "−1": {"r²SCAN at the core": "4 C at 2.18–2.26 Å, 0.0 μB", "r²SCAN in the perfect crystal": "4 C at 2.10–2.11 Å, 0.0 μB", "binding_eV": {"r²SCAN": 2.72, "HSE06": 2.74}}}, "charge_levels": {"about": "Transitions between the charges that count, in eV above the perfect crystal's valence edge, so with no shallow, hydrogen-like ones. HSE06 has only the charges that r²SCAN makes stable in or near its gap, at the core or in the crystal. The core's are given only within the window in which the clean core stays neutral, as judged by the clean array's bands and by opening a bond to trap two carriers.", "r²SCAN": {"crystal's_gap": 1.72, "in_the_perfect_crystal": {"0/−1": 0.31}, "window": [0.34, 1.66], "at_the_core": "none found", "binding_eV_with_the_Fermi_level_at_the_window's_ends": [2.72, 2.72]}, "HSE06": {"crystal's_gap": 2.23, "in_the_perfect_crystal": {"0/−1": 0.57}, "window": [0.34, 2.18], "at_the_core": "none found", "binding_eV_with_the_Fermi_level_at_the_window's_ends": [2.52, 2.74]}}, "by_place": {"about": "r²SCAN's binding at each unlike place that it relaxed, with the charge −1 there and in the perfect crystal. ", "columns": ["x from the core's middle (Å)", "y", "the clean site's volume (% over the crystal's)", "nearest atoms", "binding (eV)"], "rows": [[0.0, -3.0, 19.8, "4 C at 2.18–2.26 Å", 2.72], [7.6, 5.4, 0.0, "4 C at 2.09–2.13 Å", 0.08, "between the dislocations"], [1.5, 1.2, -6.4, "4 C at 2.07–2.14 Å", -0.25], [0.0, 3.6, -10.2, "4 C at 2.02–2.04 Å", -1.8]]}, "structures_in_r²SCAN": {"about": "Of the main states. Atoms are given in Å from the guest, with z along the line, and at the core y normal to {001}. The crystal's nearest neighbours are 1.89 Å apart. A Löwdin charge depends on its basis, and suits only a comparison of the two places.", "clean_core": {"period_ang": 3.08, "in_6.16_ang_of_line": {"rings_of_3_4_5_or_7_atoms": {"5": 4, "7": 4}, "atoms_without_their_four_usual_neighbours": {"C bonded to 1 C and 3 Si": 4}}, "shortest_and_longest_bonds_ang": {"Si–C": [1.79, 2.07], "C–C": [1.64, 1.64]}, "least_and_greatest_bond_angle_deg": [92, 129]}, "at_the_core": {"ang_from_the_core's_middle": 3.0, "side": "away from the extra half-plane (stretched)", "clean_site's_Voronoi_volume_percent_over_the_crystal's": 19.8, "clean_site's_neighbours": {"C": 4}, "electron's_potential_energy_at_the_clean_site_over_the_far_atoms'_eV": -0.91, "nearest_atoms": "4 C at 2.18–2.26 Å", "ang_off_its_site": 0.16, "host_atoms_that_moved_over_0.3_bonds": 0, "Lowdin_charge_e": 1.16, "moment_added_to_the_cell_muB": 0.0, "charge_correction_eV": 0.08, "atoms": ["Sc 0.00 0.00 0.00", "C 0.00 -1.43 1.64", "C 0.00 -1.43 -1.64", "C -2.02 1.02 0.00", "C 2.02 1.02 0.00", "Si 0.00 -0.20 -3.08", "Si 0.00 -0.19 3.08", "Si -2.07 2.04 1.53", "Si -2.07 2.04 -1.53", "Si 2.07 2.04 -1.53", "Si 2.07 2.04 1.53", "Si -1.56 -2.51 1.55", "Si -1.56 -2.51 -1.55", "Si 1.57 -2.51 -1.55", "Si 1.57 -2.51 1.55", "Si -3.35 -0.26 0.00", "Si 3.35 -0.26 0.00"]}, "in_the_perfect_crystal": {"nearest_atoms": "4 C at 2.10–2.11 Å", "ang_off_its_site": 0.01, "host_atoms_that_moved_over_0.3_bonds": 0, "Lowdin_charge_e": 1.04, "moment_added_to_the_cell_muB": 0.0, "charge_correction_eV": 0.08, "atoms": ["Sc 0.00 0.00 0.00", "C 1.00 -0.71 1.71", "C 1.00 -0.71 -1.71", "C 0.00 2.11 0.00", "C -1.98 -0.71 0.00", "Si 0.02 -0.02 3.10", "Si 0.02 -0.02 -3.10", "Si -2.70 -0.02 1.54", "Si -0.88 2.55 1.54", "Si -2.70 -0.02 -1.54", "Si -0.88 2.55 -1.54", "Si 1.78 2.55 0.00", "Si -1.81 -2.53 0.00", "Si 2.69 -0.02 1.57", "Si 2.69 -0.02 -1.57", "Si 0.91 -2.53 1.57", "Si 0.91 -2.53 -1.57"]}}, "notes_on_the_results": {"doubts": ["So whatever happens over about 5 Å from a core may owe more to the cell than to a lone dislocation."]}, "run_times": ["r²SCAN relaxation of the host alone in the dipole's cell, with a search for lower electronic states, in our DFT code (560 atoms): 261 s on 16 vCPUs (AMD EPYC).", "a search of a defect's sites and shapes, with the learned potential PET-MAD, 2 runs (560 to 576 atoms): 171 to 283 s each on 16 vCPUs (Intel Xeon).", "r²SCAN relaxation of the defect in the dipole's cell, with a search for lower electronic states, in our DFT code, 9 runs (560 atoms): 21 to 34 s each on one H100.", "relaxations with a learned potential, and not DFT, 6 runs (560 to 576 atoms): 5 to 11 s each on one shared H100.", "HSE06 single point of the defect in the dipole's cell, with a search for lower electronic states, in our DFT code (560 atoms): 31 s on one H100.", "HSE06 single point of the host alone in the dipole's cell, with a search for lower electronic states, in our DFT code (560 atoms): 32 s on one H100.", "r²SCAN relaxation of carriers that the clean core traps, in the dipole's cell, with a search for lower electronic states, in our DFT code, 2 runs (560 atoms): 290 to 336 s each on 16 vCPUs (AMD EPYC).", "dielectric-dependent r²SCAN hybrid single point of the defect in the dipole's cell, with a search for lower electronic states, in our DFT code (560 atoms): 42 s on one H100.", "dielectric-dependent r²SCAN hybrid single point of the host alone in the dipole's cell, with a search for lower electronic states, in our DFT code (560 atoms): 39 s on one H200.", "r²SCAN relaxation of the host alone in the perfect supercell, with a search for lower electronic states, in our DFT code (576 atoms): 245 s on 16 vCPUs (AMD EPYC).", "r²SCAN relaxation of the defect in the perfect supercell, with a search for lower electronic states, in our DFT code, 3 runs (576 atoms): 21 to 105 s each on one H100.", "HSE06 single point of the defect in the perfect supercell, with a search for lower electronic states, in our DFT code, 2 runs (576 atoms): 31 to 34 s each on one H100.", "HSE06 single point of the host alone in the perfect supercell, with a search for lower electronic states, in our DFT code (576 atoms): 29 s on one H200.", "dielectric-dependent r²SCAN hybrid single point of the defect in the perfect supercell, with a search for lower electronic states, in our DFT code (576 atoms): 42 s on one H100.", "dielectric-dependent r²SCAN hybrid single point of the host alone in the perfect supercell, with a search for lower electronic states, in our DFT code (576 atoms): 36 s on one H200."]}